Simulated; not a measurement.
{"pair": "Co–La", "atomic_numbers": [27, 57], "series": ["Short-range repulsion between Co and another atom", "Short-range repulsion between La and another atom"], "about": "The energy of two neutral atoms as they're pushed together, over that of the separate atoms in the same method. It sets how an ion scatters and slows in plasma etching, sputtering and implantation. Each value is that of the lowest electronic state found with the nuclei at rest. A real collision can be too fast to stay in that state, and can eject electrons, and in a solid the neighbours change the last few eV.", "method": "All-electron calculations in PySCF, spin-unrestricted, with scalar relativity (spin-free X2C), Gaussian nuclei, density fitting and no spin–orbit coupling. The basis is Dyall's uncontracted all-electron triple-zeta one, to which we added even-tempered diffuse functions, and d and f functions in its gaps. It has no counterpoise correction. Of the functionals, r²SCAN is the main one, and only ωB97M-V has a term for dispersion.", "search": "At each distance r²SCAN searched the spins and the numbers of filled σ, π, δ and φ orbitals, in the like double-zeta basis, with real orbitals and the symmetry C2v. It moved one electron at a time, tried the neighbouring distances' configurations and orbitals, and tried opposite spins on the two atoms. The other methods ranked up to twelve of its configurations within 2 eV of its lowest, in that basis. Its own lowest few and each of theirs were then run in the triple-zeta basis, where each method gives its lowest. They all start from r²SCAN's orbitals, so they can miss a state that it puts higher or lacks, as where Hartree–Fock would part the two spins further, or slide into another of the same symmetry. No solution's stability was tested, so one may be a saddle point, and too high. For each free atom, up to eight within 2 eV were run in every method. A d-block atom was also run from every high-spin filling of its s and d orbitals, and of their hybrids. Under about 100 eV, Hartree–Fock then made a like search of its own for the pair, and gives the lower of its two results. MP2 and CCSD(T) weren't run on that search's states.", "correlated_methods": "CCSD(T) is unrestricted MP2 in the triple-zeta basis, plus the difference between CCSD(T) and MP2 in the double-zeta one, without its highest empty orbitals. For the pair it's the lowest over the configurations that are lowest in r²SCAN, ωB97M-V or MP2. A run with an amplitude over 0.6 has broken down, and isn't counted, for the pair or for an atom. CCSD(T) also needs the same Hartree–Fock determinant in both bases. So under 100 eV it isn't given where a jump in the difference between their MP2 correlation energies suggests otherwise, as at about 0.2% of points. MP2 and CCSD(T) correlate the outer 20 of the 84 electrons, and are given only at distances where a gap still lies between those and the rest. In MP2 tests of four heavy pairs that freeze shallow shells, that raised the repulsion by up to 4% at 20 to 110 eV, and by up to 16% at a few eV.", "formulas": "ZBL, Kr–C and Molière aren't calculations of this pair. They're the general screened Coulomb formulas that simulators of sputtering and implantation use, with the last two on Firsov's screening length, as in SDTrimSP's manual (Mutzke et al., report IPP 2019-02).", "numerical_checks": "A sample of 89 pairs was searched again, about twice as widely. Atoms with open d shells are the hardest to search, and there is one such atom in 39 of those pairs, and two in 14. Of the sample's 1845 distances, the second search was over 0.05 eV lower at 5 (at worst by 0.08 eV, for Mg–La at 2.2 Å, or 4% of its energy of 2.11 eV), and the first at 4 (at worst by 0.12 eV, for Br–Zr at 2 Å, or 7.1% of its energy of -1.67 eV). At 24 test geometries of 12 pairs, a much finer grid, exact integrals on the same density, and dropping fewer nearly dependent functions each moved r²SCAN's repulsion by at most 0.004 eV, and at most 0.7%.", "lab_check": "This sort of pair hasn't been checked against measurements, which we have only for pairs of noble gases. Pairs of noble gases missed our check against 26 curves of 14 pairs, which were fitted to the scattering of fast beams between 1954 and 1974, and mostly come from one review (Leonas, Sov. Phys. Usp. 15, 266 (1973)). At the middles of those curves, from 0.4 to 78 eV, r²SCAN's closest approach is off by a mean 5.4% (the mark was 5%, the signed mean is +3.7% and the worst 13%), CCSD(T)'s by 5.4% and the ZBL formula's by 9.7%. In its changes between pairs, of a mean 0.61 Å, r²SCAN is off by 21% (the mark was a third), with the right sign in 219 of the 222 over 0.1 Å.", "doubts": ["CCSD(T) puts the free Co atom's configuration that is lowest in r²SCAN 0.7 eV over another. So the two methods' curves end in unlike atoms, and r²SCAN's last few eV are less sure, as are the formulas' errors against them.", "CCSD(T) puts the free La atom's configuration that is lowest in r²SCAN 0.4 eV over another. So the two methods' curves end in unlike atoms, and r²SCAN's last few eV are less sure, as are the formulas' errors against them.", "Some of these results are doubtful; see the notes after them."], "free_atoms_in_r²SCAN": {"Co": {"spin": 3, "highest_filled_level_eV": -4.22}, "La": {"spin": 3, "highest_filled_level_eV": -2.94, "spin_in_other_methods": {"LDA": 1, "PBE0": 1, "ωB97M-V": 1, "MP2": 1, "CCSD(T)": 1}}}, "energies_eV": [{"distance_Å": 0.3, "r²SCAN": 9205.2, "LDA": 9180.0, "PBE0": 9200.7, "ωB97M-V": 9205.8, "Hartree–Fock": 9222.0, "ZBL": 9599.3, "Kr–C": 9153.0, "Molière": 9677.4}, {"distance_Å": 0.35, "r²SCAN": 6168.7, "LDA": 6147.4, "PBE0": 6165.4, "ωB97M-V": 6170.0, "Hartree–Fock": 6186.5, "ZBL": 6443.2, "Kr–C": 6139.2, "Molière": 6785.1}, {"distance_Å": 0.4, "r²SCAN": 4316.4, "LDA": 4298.6, "PBE0": 4314.6, "ωB97M-V": 4318.6, "Hartree–Fock": 4335.3, "ZBL": 4475.4, "Kr–C": 4251.0, "Molière": 4907.0}, {"distance_Å": 0.45, "r²SCAN": 3038.6, "LDA": 3024.9, "PBE0": 3036.8, "ωB97M-V": 3040.5, "Hartree–Fock": 3051.8, "MP2": 3045.7, "CCSD(T)": 3046.9, "ZBL": 3195.0, "Kr–C": 3020.1, "Molière": 3628.0}, {"distance_Å": 0.5, "r²SCAN": 2160.7, "LDA": 2149.6, "PBE0": 2160.0, "ωB97M-V": 2163.2, "Hartree–Fock": 2173.2, "MP2": 2167.4, "CCSD(T)": 2168.6, "ZBL": 2332.5, "Kr–C": 2191.9, "Molière": 2726.3}, {"distance_Å": 0.6, "r²SCAN": 1171.1, "LDA": 1162.5, "PBE0": 1171.2, "ωB97M-V": 1173.8, "Hartree–Fock": 1184.7, "MP2": 1177.2, "CCSD(T)": 1178.9, "ZBL": 1309.7, "Kr–C": 1215.3, "Molière": 1593.4}, {"distance_Å": 0.7, "r²SCAN": 676.8, "LDA": 669.9, "PBE0": 677.3, "ωB97M-V": 679.5, "Hartree–Fock": 690.3, "MP2": 682.6, "CCSD(T)": 684.6, "ZBL": 775.1, "Kr–C": 710.3, "Molière": 961.2}, {"distance_Å": 0.8, "r²SCAN": 395.5, "LDA": 389.6, "PBE0": 396.1, "ωB97M-V": 397.6, "Hartree–Fock": 408.4, "MP2": 399.2, "CCSD(T)": 401.6, "ZBL": 476.9, "Kr–C": 431.6, "Molière": 592.6}, {"distance_Å": 0.9, "r²SCAN": 228.9, "LDA": 223.7, "PBE0": 229.8, "ωB97M-V": 230.9, "Hartree–Fock": 241.5, "MP2": 230.7, "CCSD(T)": 233.8, "ZBL": 302.5, "Kr–C": 269.9, "Molière": 371.3}, {"distance_Å": 1.0, "r²SCAN": 132.5, "LDA": 127.9, "PBE0": 133.5, "ωB97M-V": 134.3, "Hartree–Fock": 144.5, "MP2": 133.3, "CCSD(T)": 136.4, "ZBL": 196.8, "Kr–C": 172.4, "Molière": 235.6}, {"distance_Å": 1.1, "r²SCAN": 76.94, "LDA": 72.84, "PBE0": 78.0, "ωB97M-V": 78.6, "Hartree–Fock": 88.31, "MP2": 77.05, "CCSD(T)": 80.11, "ZBL": 130.8, "Kr–C": 112.0, "Molière": 151.0}, {"distance_Å": 1.2, "r²SCAN": 44.32, "LDA": 40.53, "PBE0": 45.39, "ωB97M-V": 45.89, "Hartree–Fock": 55.29, "MP2": 43.77, "CCSD(T)": 47.01, "ZBL": 88.65, "Kr–C": 73.64, "Molière": 97.62}, {"distance_Å": 1.3, "r²SCAN": 24.62, "LDA": 21.06, "PBE0": 25.72, "ωB97M-V": 26.17, "Hartree–Fock": 35.42, "MP2": 23.72, "CCSD(T)": 27.01, "ZBL": 61.15, "Kr–C": 48.9, "Molière": 63.54}, {"distance_Å": 1.4, "r²SCAN": 12.5, "LDA": 9.115, "PBE0": 13.64, "ωB97M-V": 14.08, "Hartree–Fock": 23.27, "MP2": 10.81, "CCSD(T)": 14.61, "ZBL": 42.86, "Kr–C": 32.73, "Molière": 41.6}, {"distance_Å": 1.5, "r²SCAN": 5.061, "LDA": 1.817, "PBE0": 6.257, "ωB97M-V": 6.699, "Hartree–Fock": 15.9, "MP2": 2.63, "CCSD(T)": 6.945, "ZBL": 30.49, "Kr–C": 22.05, "Molière": 27.38}, {"distance_Å": 1.6, "r²SCAN": 0.622, "LDA": -2.513, "PBE0": 1.875, "ωB97M-V": 2.334, "Hartree–Fock": 11.56, "MP2": -2.416, "CCSD(T)": 2.328, "ZBL": 21.98, "Kr–C": 14.93, "Molière": 18.1}, {"distance_Å": 1.8, "r²SCAN": -3.169, "LDA": -6.155, "PBE0": -1.814, "ωB97M-V": -1.312, "Hartree–Fock": 7.149, "MP2": -6.985, "CCSD(T)": -1.757, "ZBL": 11.83, "Kr–C": 6.932, "Molière": 7.998}, {"distance_Å": 2.0, "r²SCAN": -3.766, "LDA": -6.654, "PBE0": -2.336, "ωB97M-V": -1.78, "Hartree–Fock": 4.413, "MP2": -6.836, "CCSD(T)": -2.535, "ZBL": 6.626, "Kr–C": 3.262, "Molière": 3.579}], "closest_approach": {"about": "The turning point of a head-on collision with that energy in the centre-of-mass frame, by interpolating each method's energies.", "values": [{"energy_eV": 1, "distance_Å": {"r²SCAN": 1.588, "LDA": 1.515, "PBE0": 1.629, "ωB97M-V": 1.645, "MP2": 1.527, "CCSD(T)": 1.642, "ZBL": 2.725, "Kr–C": 2.319, "Molière": 2.322}, "formulas'_errors_in_%_of_r²SCAN's_distance": {"ZBL": 71.6, "Kr–C": 46.0, "Molière": 46.2}, "of_the_methods_but_Hartree–Fock": {"spread_in_%_of_r²SCAN's_distance": 8.2, "against_ZBL": "all stop the atoms closer together"}}, {"energy_eV": 3, "distance_Å": {"r²SCAN": 1.539, "LDA": 1.48, "PBE0": 1.568, "ωB97M-V": 1.58, "MP2": 1.494, "CCSD(T)": 1.581, "ZBL": 2.292, "Kr–C": 2.022, "Molière": 2.044}, "formulas'_errors_in_%_of_r²SCAN's_distance": {"ZBL": 48.9, "Kr–C": 31.4, "Molière": 32.8}, "of_the_methods_but_Hartree–Fock": {"spread_in_%_of_r²SCAN's_distance": 6.6, "against_ZBL": "all stop the atoms closer together"}}, {"energy_eV": 10, "distance_Å": {"r²SCAN": 1.428, "LDA": 1.391, "PBE0": 1.443, "ωB97M-V": 1.449, "Hartree–Fock": 1.656, "MP2": 1.408, "CCSD(T)": 1.454, "ZBL": 1.857, "Kr–C": 1.704, "Molière": 1.745}, "formulas'_errors_in_%_of_r²SCAN's_distance": {"ZBL": 30.0, "Kr–C": 19.3, "Molière": 22.2}, "of_the_methods_but_Hartree–Fock": {"spread_in_%_of_r²SCAN's_distance": 4.4, "against_ZBL": "all stop the atoms closer together"}}, {"energy_eV": 30, "distance_Å": {"r²SCAN": 1.267, "LDA": 1.248, "PBE0": 1.274, "ωB97M-V": 1.276, "Hartree–Fock": 1.339, "MP2": 1.263, "CCSD(T)": 1.282, "ZBL": 1.505, "Kr–C": 1.422, "Molière": 1.478}, "formulas'_errors_in_%_of_r²SCAN's_distance": {"ZBL": 18.7, "Kr–C": 12.2, "Molière": 16.6}, "of_the_methods_but_Hartree–Fock": {"spread_in_%_of_r²SCAN's_distance": 2.7, "against_ZBL": "all stop the atoms closer together"}}, {"energy_eV": 100, "distance_Å": {"r²SCAN": 1.052, "LDA": 1.044, "PBE0": 1.054, "ωB97M-V": 1.055, "Hartree–Fock": 1.074, "MP2": 1.053, "CCSD(T)": 1.058, "ZBL": 1.169, "Kr–C": 1.127, "Molière": 1.194}, "formulas'_errors_in_%_of_r²SCAN's_distance": {"ZBL": 11.1, "Kr–C": 7.1, "Molière": 13.6}, "of_the_methods_but_Hartree–Fock": {"spread_in_%_of_r²SCAN's_distance": 1.4, "against_ZBL": "all stop the atoms closer together"}}, {"energy_eV": 300, "distance_Å": {"r²SCAN": 0.851, "LDA": 0.847, "PBE0": 0.851, "ωB97M-V": 0.852, "Hartree–Fock": 0.859, "MP2": 0.852, "CCSD(T)": 0.854, "ZBL": 0.902, "Kr–C": 0.877, "Molière": 0.947}, "formulas'_errors_in_%_of_r²SCAN's_distance": {"ZBL": 6.0, "Kr–C": 3.1, "Molière": 11.3}, "of_the_methods_but_Hartree–Fock": {"spread_in_%_of_r²SCAN's_distance": 0.8, "against_ZBL": "all stop the atoms closer together"}}, {"energy_eV": 1000, "distance_Å": {"r²SCAN": 0.628, "LDA": 0.627, "PBE0": 0.628, "ωB97M-V": 0.629, "Hartree–Fock": 0.63, "MP2": 0.629, "CCSD(T)": 0.629, "ZBL": 0.65, "Kr–C": 0.635, "Molière": 0.692}, "formulas'_errors_in_%_of_r²SCAN's_distance": {"ZBL": 3.6, "Kr–C": 1.2, "Molière": 10.2}, "of_the_methods_but_Hartree–Fock": {"spread_in_%_of_r²SCAN's_distance": 0.5, "against_ZBL": "all stop the atoms closer together"}}, {"energy_eV": 3000, "distance_Å": {"r²SCAN": 0.4518, "LDA": 0.4512, "PBE0": 0.4518, "ωB97M-V": 0.4519, "Hartree–Fock": 0.4525, "MP2": 0.4521, "CCSD(T)": 0.4522, "ZBL": 0.4597, "Kr–C": 0.451, "Molière": 0.483}, "formulas'_errors_in_%_of_r²SCAN's_distance": {"ZBL": 1.7, "Kr–C": -0.2, "Molière": 6.9}, "of_the_methods_but_Hartree–Fock": {"spread_in_%_of_r²SCAN's_distance": 0.2, "against_ZBL": "all stop the atoms closer together"}}]}, "momentum_transfer_cross_section": {"about": "The classical scattering integral of 1 − cos θ over the impact area, at that energy in the centre-of-mass frame, by our own quadrature. A calculated curve counts only where it's positive, so the pair's attraction is left out. The nuclear stopping is the energy that the moving atom loses to one at rest, integrated over the impact area, and so is that area times half its loss in a head-on collision. It's for the elements' mean masses, and leaves out electronic stopping.", "values": [{"energy_eV": 100, "area_Å²": {"r²SCAN": 3.95, "LDA": 3.88, "PBE0": 3.96, "ωB97M-V": 3.97, "MP2": 3.96, "CCSD(T)": 4.0, "ZBL": 4.99, "Kr–C": 4.6, "Molière": 5.1}, "formulas'_errors_in_%_of_r²SCAN's_area": {"ZBL": 26.5, "Kr–C": 16.6, "Molière": 29.2}, "nuclear_stopping": {"Co on La": {"energy_in_the_laboratory_eV": 142, "eV_Å²": {"r²SCAN": 235.0, "ZBL": 297.0}}, "La on Co": {"energy_in_the_laboratory_eV": 336, "eV_Å²": {"r²SCAN": 554.0, "ZBL": 701.0}}}}, {"energy_eV": 300, "area_Å²": {"r²SCAN": 2.64, "LDA": 2.62, "PBE0": 2.65, "ωB97M-V": 2.65, "MP2": 2.66, "CCSD(T)": 2.66, "ZBL": 3.04, "Kr–C": 2.87, "Molière": 3.3}, "formulas'_errors_in_%_of_r²SCAN's_area": {"ZBL": 15.2, "Kr–C": 8.7, "Molière": 24.9}, "nuclear_stopping": {"Co on La": {"energy_in_the_laboratory_eV": 427, "eV_Å²": {"r²SCAN": 472.0, "ZBL": 544.0}}, "La on Co": {"energy_in_the_laboratory_eV": 1007, "eV_Å²": {"r²SCAN": 1110.0, "ZBL": 1280.0}}}}, {"energy_eV": 1000, "area_Å²": {"r²SCAN": 1.53, "LDA": 1.52, "PBE0": 1.53, "ωB97M-V": 1.53, "MP2": 1.54, "CCSD(T)": 1.54, "ZBL": 1.64, "Kr–C": 1.57, "Molière": 1.85}, "formulas'_errors_in_%_of_r²SCAN's_area": {"ZBL": 7.6, "Kr–C": 2.5, "Molière": 21.4}, "nuclear_stopping": {"Co on La": {"energy_in_the_laboratory_eV": 1424, "eV_Å²": {"r²SCAN": 910.0, "ZBL": 979.0}}, "La on Co": {"energy_in_the_laboratory_eV": 3357, "eV_Å²": {"r²SCAN": 2140.0, "ZBL": 2310.0}}}}, {"energy_eV": 3000, "area_Å²": {"r²SCAN": 0.816, "LDA": 0.814, "PBE0": 0.816, "ωB97M-V": 0.817, "MP2": 0.818, "CCSD(T)": 0.818, "ZBL": 0.857, "Kr–C": 0.822, "Molière": 0.965}, "formulas'_errors_in_%_of_r²SCAN's_area": {"ZBL": 5.0, "Kr–C": 0.8, "Molière": 18.2}, "nuclear_stopping": {"Co on La": {"energy_in_the_laboratory_eV": 4273, "eV_Å²": {"r²SCAN": 1460.0, "ZBL": 1530.0}}, "La on Co": {"energy_in_the_laboratory_eV": 10071, "eV_Å²": {"r²SCAN": 3440.0, "ZBL": 3610.0}}}}]}, "electronic_states": {"about": "In r²SCAN. The screening is the energy as a share of the bare nuclei's repulsion. The spin is the excess of electrons with one spin over those with the other, or 2S. Where S² is well over S(S + 1), the determinant mixes several spin states, and its spin needn't be the true ground state's. Other methods' spins are given where their lowest configuration's differs. A dipole is positive if the second atom's end is. The next configuration's energy is over the lowest's, and is given only where one that was run lies within 1 eV. It has to differ in its numbers of σ, π, δ or φ electrons, or of doubly filled orbitals.", "values": [{"distance_Å": 0.3, "screening": 0.125, "electrons": "32 σ, 36 π, 12 δ, 4 φ", "spin": 0, "S²": 0.0, "highest_filled_level_eV": -2.09, "dipole_D": -0.49, "spin_in_other_methods": {"Hartree–Fock": 2}, "next_configuration_eV": 0.2, "starts_tried": 15}, {"distance_Å": 0.35, "screening": 0.0974, "electrons": "32 σ, 36 π, 12 δ, 4 φ", "spin": 0, "S²": 0.0, "highest_filled_level_eV": -6.37, "dipole_D": -0.06, "starts_tried": 9}, {"distance_Å": 0.4, "screening": 0.0779, "electrons": "32 σ, 36 π, 12 δ, 4 φ", "spin": 0, "S²": 0.0, "highest_filled_level_eV": -2.63, "dipole_D": -0.2, "spin_in_other_methods": {"Hartree–Fock": 2}, "starts_tried": 21}, {"distance_Å": 0.45, "screening": 0.0617, "electrons": "32 σ, 36 π, 14 δ, 2 φ", "spin": 4, "S²": 6.02, "highest_filled_level_eV": -3.0, "dipole_D": 0.02, "next_configuration_eV": 0.85, "starts_tried": 21}, {"distance_Å": 0.5, "screening": 0.0488, "electrons": "33 σ, 36 π, 13 δ, 2 φ", "spin": 4, "S²": 6.01, "highest_filled_level_eV": -3.15, "dipole_D": 0.11, "next_configuration_eV": 0.83, "starts_tried": 30}, {"distance_Å": 0.6, "screening": 0.0317, "electrons": "34 σ, 36 π, 14 δ", "spin": 0, "S²": 1.01, "highest_filled_level_eV": -3.25, "dipole_D": -0.61, "spin_in_other_methods": {"LDA": 2, "PBE0": 2, "ωB97M-V": 2, "Hartree–Fock": 2, "MP2": 2, "CCSD(T)": 2}, "next_configuration_eV": 0.54, "starts_tried": 23}, {"distance_Å": 0.7, "screening": 0.0214, "electrons": "34 σ, 37 π, 13 δ", "spin": 2, "S²": 2.01, "highest_filled_level_eV": -2.06, "dipole_D": 2.72, "next_configuration_eV": 0.05, "starts_tried": 23}, {"distance_Å": 0.8, "screening": 0.0143, "electrons": "36 σ, 36 π, 12 δ", "spin": 0, "S²": 0.07, "highest_filled_level_eV": -2.74, "dipole_D": 0.41, "next_configuration_eV": 0.3, "starts_tried": 17}, {"distance_Å": 0.9, "screening": 0.00929, "electrons": "36 σ, 36 π, 12 δ", "spin": 0, "S²": 0.0, "highest_filled_level_eV": -3.13, "dipole_D": 1.31, "starts_tried": 13}, {"distance_Å": 1.0, "screening": 0.00598, "electrons": "36 σ, 36 π, 12 δ", "spin": 0, "S²": 0.0, "highest_filled_level_eV": -3.34, "dipole_D": 2.82, "starts_tried": 12}, {"distance_Å": 1.1, "screening": 0.00382, "electrons": "36 σ, 36 π, 12 δ", "spin": 0, "S²": 0.0, "highest_filled_level_eV": -3.34, "dipole_D": 3.78, "next_configuration_eV": 0.98, "starts_tried": 12}, {"distance_Å": 1.2, "screening": 0.0024, "electrons": "36 σ, 36 π, 12 δ", "spin": 0, "S²": 0.0, "highest_filled_level_eV": -3.29, "dipole_D": 4.13, "next_configuration_eV": 0.75, "starts_tried": 29}, {"distance_Å": 1.3, "screening": 0.00144, "electrons": "36 σ, 36 π, 12 δ", "spin": 0, "S²": 0.17, "highest_filled_level_eV": -3.21, "dipole_D": 3.73, "next_configuration_eV": 0.62, "starts_tried": 29}, {"distance_Å": 1.4, "screening": 0.00079, "electrons": "36 σ, 36 π, 12 δ", "spin": 0, "S²": 0.25, "highest_filled_level_eV": -3.21, "dipole_D": 3.35, "next_configuration_eV": 0.59, "starts_tried": 29}, {"distance_Å": 1.5, "screening": 0.000343, "electrons": "36 σ, 36 π, 12 δ", "spin": 0, "S²": 0.29, "highest_filled_level_eV": -3.22, "dipole_D": 3.09, "next_configuration_eV": 0.6, "starts_tried": 29}, {"distance_Å": 1.6, "screening": 4.49e-05, "electrons": "36 σ, 36 π, 12 δ", "spin": 0, "S²": 0.28, "highest_filled_level_eV": -3.26, "dipole_D": 3.09, "next_configuration_eV": 0.61, "starts_tried": 29}, {"distance_Å": 1.8, "screening": -0.000257, "electrons": "36 σ, 36 π, 12 δ", "spin": 0, "S²": 0.18, "highest_filled_level_eV": -3.39, "dipole_D": 3.56, "next_configuration_eV": 0.74, "starts_tried": 33}, {"distance_Å": 2.0, "screening": -0.00034, "electrons": "36 σ, 36 π, 12 δ", "spin": 0, "S²": 0.09, "highest_filled_level_eV": -3.57, "dipole_D": 4.14, "next_configuration_eV": 0.92, "starts_tried": 31}]}, "convergence_with_the_basis": [{"distance_Å": 0.45, "r²SCAN_eV": {"double_zeta": 3102.6, "triple_zeta": 3038.6, "quadruple_zeta": 3025.2}, "triple_over_quadruple_in_%": 0.4}, {"distance_Å": 0.9, "r²SCAN_eV": {"double_zeta": 234.6, "triple_zeta": 228.9, "quadruple_zeta": 228.2}, "triple_over_quadruple_in_%": 0.3}, {"distance_Å": 1.3, "r²SCAN_eV": {"double_zeta": 25.7, "triple_zeta": 24.62, "quadruple_zeta": 24.3}, "triple_over_quadruple_in_%": 1.3}, {"distance_Å": 1.5, "r²SCAN_eV": {"double_zeta": 5.453, "triple_zeta": 5.061, "quadruple_zeta": 4.91}, "triple_over_quadruple_in_%": 3.1}], "against_VASP": {"about": "How close VASP's PAW files can come. These are other runs than those above: r²SCAN without spin and with Fermi smearing of 0.3 eV, for the pair and its atoms, so that both codes treat spin and occupations alike. The values are free energies. VASP had its PBE-made files, a cubic box of 11 Å and the stated cutoff. Its error is against PySCF with all electrons, and includes those of its frozen cores, its overlapping spheres, its cutoff and its box, and that of PySCF's basis. The box's reached 3.5% in tests with Cs, at 3 eV. VASP's error is given as a percentage only where the all-electron repulsion is over 3 eV. A null is a run that didn't converge or finish, as VASP's may not where its spheres overlap far.", "values": [{"distance_Å": 1.0, "all_electrons_eV": 131.1, "VASP_eV": {"Co and La_s at 400 eV": 139.1, "Co_pv and La at 400 eV": 125.3, "Co_sv_GW and La_GW at 900 eV": 131.8}, "error_in_%": {"Co and La_s at 400 eV": 6.1, "Co_pv and La at 400 eV": -4.4, "Co_sv_GW and La_GW at 900 eV": 0.5}}, {"distance_Å": 1.1, "all_electrons_eV": 75.53, "VASP_eV": {"Co and La_s at 400 eV": 95.16, "Co_pv and La at 400 eV": 81.14, "Co_sv_GW and La_GW at 900 eV": 78.61}, "error_in_%": {"Co and La_s at 400 eV": 26.0, "Co_pv and La at 400 eV": 7.4, "Co_sv_GW and La_GW at 900 eV": 4.1}}, {"distance_Å": 1.2, "all_electrons_eV": 42.87, "VASP_eV": {"Co and La_s at 400 eV": 65.87, "Co_pv and La at 400 eV": 52.62, "Co_sv_GW and La_GW at 900 eV": 45.2}, "error_in_%": {"Co and La_s at 400 eV": 53.6, "Co_pv and La at 400 eV": 22.7, "Co_sv_GW and La_GW at 900 eV": 5.4}}, {"distance_Å": 1.3, "all_electrons_eV": 23.14, "VASP_eV": {"Co and La_s at 400 eV": 45.27, "Co_pv and La at 400 eV": 32.23, "Co_sv_GW and La_GW at 900 eV": 24.49}, "error_in_%": {"Co and La_s at 400 eV": 95.6, "Co_pv and La at 400 eV": 39.2, "Co_sv_GW and La_GW at 900 eV": 5.8}}, {"distance_Å": 1.4, "all_electrons_eV": 11.01, "VASP_eV": {"Co and La_s at 400 eV": 29.77, "Co_pv and La at 400 eV": 17.48, "Co_sv_GW and La_GW at 900 eV": 11.67}, "error_in_%": {"Co and La_s at 400 eV": 170.3, "Co_pv and La at 400 eV": 58.8, "Co_sv_GW and La_GW at 900 eV": 5.9}}, {"distance_Å": 1.5, "all_electrons_eV": 3.578, "VASP_eV": {"Co and La_s at 400 eV": 17.75, "Co_pv and La at 400 eV": 7.575, "Co_sv_GW and La_GW at 900 eV": 3.806}, "error_in_%": {"Co and La_s at 400 eV": 396.3, "Co_pv and La at 400 eV": 111.7, "Co_sv_GW and La_GW at 900 eV": 6.4}}, {"distance_Å": 1.6, "all_electrons_eV": -0.851, "VASP_eV": {"Co and La_s at 400 eV": 8.852, "Co_pv and La at 400 eV": 1.406, "Co_sv_GW and La_GW at 900 eV": -0.826}}, {"distance_Å": 1.8, "all_electrons_eV": -4.619, "VASP_eV": {"Co and La_s at 400 eV": -1.124, "Co_pv and La at 400 eV": -3.977, "Co_sv_GW and La_GW at 900 eV": -4.645}}, {"distance_Å": 2.0, "all_electrons_eV": -5.231, "VASP_eV": {"Co and La_s at 400 eV": -4.377, "Co_pv and La at 400 eV": -5.021, "Co_sv_GW and La_GW at 900 eV": -5.218}}, {"distance_Å": 2.2, "all_electrons_eV": -4.825, "VASP_eV": {"Co and La_s at 400 eV": -4.668, "Co_pv and La at 400 eV": -4.728, "Co_sv_GW and La_GW at 900 eV": -4.794}}]}, "notes_on_the_results": {"doubts": ["At 1.3, 1.4, 1.5, 1.6, 1.8, 2 Å a coupled-cluster amplitude is over 0.25, so one determinant describes the pair poorly, and MP2 and CCSD(T) are less sure there.", "At 1.3, 1.4, 1.5, 1.6, 1.8, 2 Å MP2 is over 1.5 eV and over 10% from CCSD(T), so its second order isn't enough there."]}, "run_times": ["a free atom's levels in PySCF, in r²SCAN and then Hartree–Fock, to choose its frozen core, 2 runs (1 atoms): 7 to 38 s each on 16 vCPUs (AMD EPYC).", "all-electron runs of a free atom in PySCF: a search of its configurations in r²SCAN, and then LDA, PBE0, ωB97M-V, Hartree–Fock, MP2 and CCSD(T), 2 runs (1 atoms): 96 to 1,109 s each on 16 vCPUs (Intel Xeon).", "all-electron runs of the pair at each distance in PySCF: a search of its configurations in r²SCAN, and then LDA, PBE0, ωB97M-V, Hartree–Fock, MP2 and CCSD(T) (2 atoms): 16,165 s on 32 vCPUs (Intel Xeon).", "a search of the pair's configurations, in all-electron Hartree–Fock in PySCF (2 atoms): 5,349 s on 16 vCPUs (AMD EPYC).", "all-electron runs of a free atom in PySCF, from each high-spin filling of its s and d orbitals: r²SCAN, LDA, PBE0, ωB97M-V, Hartree–Fock, MP2 and CCSD(T), 2 runs (1 atoms): 125 to 570 s each on 16 vCPUs (AMD EPYC).", "all-electron r²SCAN single points without spin in PySCF, of the pair and its atoms (2 atoms): 248 s on 16 vCPUs (Intel Xeon)."]}